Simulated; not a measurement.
{"formula": "Zr3Ag4", "space_group": "I4/mmm", "property": "altermagnetism and spin splitting", "method": {"name": "r²SCAN", "program": "dft", "known_error": "Its classing of a given order agreed with a second analysis for all 137 antiferromagnets in our tests, so it is as sure as the calculated order and structure."}, "notes": ["These values belong to the calculated collinear order, which may well not be the real one, and another order would have others.", "The remaining notes are on the crystal's structure and ground state.", "r²SCAN can give a metal moments that are too large, or that the real one lacks, and can choose the wrong order."], "caution": "The crystal's structure or ground state is in some doubt; see the notes after the results.", "values": {"is_altermagnet": false, "largest_spin_moment_within_a_sphere_μB": 0.32}, "structure": {"cell": {"a": 3.505, "c": 22.256}, "sites": [["Zr", "2a", 0, 0, 0], ["Zr", "4e", 0, 0, 0.2925], ["Ag", "4e", 0, 0, 0.1359], ["Ag", "4e", 0, 0, 0.4293]], "relaxed_in": "r²SCAN", "starting_structure": "a calculated one, made by putting other elements into a structure from the Materials Project or the Crystallography Open Database and relaxing it with the learned potential PET-OMat"}, "ground_state": {"method": "r²SCAN", "program": "dft", "energy_above_hull_meV_per_atom": 9, "magnetic_order": "antiferromagnetic", "kind_of_order_is_decided_in_this_method": false}, "notes_on_the_results": {"notes": ["In the calculated order, spins are parallel out to 11.08 Å, and opposed in all of the Zr1–Zr1 pairs at 11.40 Å and in all at 12.43 Å. An element's sites are numbered as they come in the structure. The real crystal's pattern can be another.", "It isn't an altermagnet, since a translation takes one spin's atoms to the other's, which makes the two spins' bands the same at every k-point. None of the orders that were searched is one.", "The remaining notes are on the crystal's structure and ground state.", "The magnetic order is undecided, since the lowest states are too close to rank with confidence."]}}